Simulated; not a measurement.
{"material": "amorphous Si₅₁Sr₂₃Sc₂₀Ti₆ oxynitride with 14% N", "family": "silicate, aluminate and oxynitride glasses", "design": {"Al": 0, "Mg": 0, "Sr": 23, "La": 0, "Y": 0, "Sc": 20, "Ta": 0, "Ti": 6, "nitrogen": 14}, "nominal_atomic_percent": {"Si": 19.92, "Sr": 8.98, "Sc": 7.81, "Ti": 2.34, "O": 52.42, "N": 8.53}, "method": "A learned potential (a NEP fitted to r²SCAN) cooled 16 melts of about 401 atoms from 3768 K at 7 K/ps in LAMMPS. Anions were kept from pairing in the melts, and any percentage of N in the name is of the anions. The densities and neighbours are the potential's, at 300 K, over the 16 that stayed amorphous. The mean coordination counts the anions around a cation, which lie within 2.75 Å of Sc, 2.1 Å of Si, 3.3 Å of Sr and 2.55 Å of Ti, or 0.1 Å more for nitrogen. The neighbours are counted in the same way. The rest are means over small cells, which the potential quenched faster. r²SCAN in the DFT code relaxed the atoms without spin, in a cell whose volume the potential had set, and HSE06 was run on the result. A gap lies between a cell's highest filled and lowest empty levels at Γ, so tail and defect states count. The formation energy is from the elements' crystals and O₂ and N₂ molecules, with no correction. The quench is many orders of magnitude faster than any real melt's, and the glass has no hydrogen or pores, so a deposited film may be denser or lighter. This composition may crystallise, unmix or lose nitrogen when it is really melted.", "check_against_measurements": {"summary": "This method's density was compared with 56 measurements on bulk silicate, aluminate and oxynitride glasses, of which 23 were new after the potential's last refit. It was 4% low on average and 11% low at worst, in the only glass with Ta, and a change between two glasses was off by 3.7% (root mean square). Only one glass had Ti, and every one with nitrogen also had Mg, Sr, Sc, Y or La. The number density is the same quantity over the known mean mass, so it has the same errors. No deposited film was compared, and nor was any gap, formation energy or coordination number.", "properties": {"density": {"bar": "met", "least_change_taken_as_resolved": "8%"}, "number density": {"bar": "met", "least_change_taken_as_resolved": "8%"}}}, "density_g_per_cm3": {"mean": 3.301, "standard_error": 0.01}, "atoms_per_nm3": {"mean": 71.831, "standard_error": 0.211}, "mean_coordination": {"mean": 5.117, "standard_error": 0.013}, "formation_energy_ev_per_atom": {"mean": -2.927, "standard_error": 0.006}, "r2scan_gap_ev": {"mean": 3.228, "standard_error": 0.17}, "hse06_gap_ev": {"mean": 4.399, "standard_error": 0.176}, "each_glass_density_g_per_cm3": [3.339, 3.352, 3.318, 3.266, 3.297, 3.306, 3.219, 3.304, 3.27, 3.304, 3.362, 3.36, 3.247, 3.277, 3.304, 3.298], "neighbours": {"Sc": {"O": {"number": 4.864, "distance_angstrom": 2.144}, "N": {"number": 0.721, "distance_angstrom": 2.265}}, "Si": {"O": {"number": 3.154, "distance_angstrom": 1.645}, "N": {"number": 0.847, "distance_angstrom": 1.706}}, "Sr": {"O": {"number": 6.488, "distance_angstrom": 2.694}, "N": {"number": 0.764, "distance_angstrom": 2.856}}, "Ti": {"O": {"number": 3.893, "distance_angstrom": 1.935}, "N": {"number": 0.967, "distance_angstrom": 2.006}}}, "small_cells": {"asked": 6, "relaxed": 6, "with_hse06": 6, "whose_relaxation_ended_early": 0, "with_crystalline_order": 0}, "run_times": ["a learned potential's quench at 7 K/ps in LAMMPS, 4 melts to a run, 4 runs (400 to 402 atoms): 3,044 to 3,076 s each on 4 vCPUs (AMD EPYC).", "a learned potential's quench of 6 small cells in LAMMPS (82 atoms): 365 s on 4 vCPUs (AMD EPYC).", "r²SCAN relaxation, 6 runs (77 to 82 atoms): 50 to 161 s each on 16 vCPUs (Intel Xeon).", "r²SCAN single point, 6 runs (77 to 82 atoms): 8 to 12 s each on 16 vCPUs (Intel Xeon).", "HSE06 single point, 6 runs (77 to 82 atoms): 19 to 36 s each on 16 vCPUs (AMD EPYC, Intel Xeon)."]}